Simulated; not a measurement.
{"formula": "Cs2RbKF4", "space_group": "P2/m", "property": "electric field gradients and quadrupole couplings", "method": {"name": "r²SCAN", "program": "dft", "known_error": "In our tests on 74 crystals, 83 quadrupole couplings of various elements lay typically 10% from the measured ones, and within 25% four times in five, though small ones can be far off."}, "notes": ["The gradients are for atoms at rest. Vzz is the tensor's principal value of largest size. A coupling is the size of eQVzz/h, for the isotope's tabulated quadrupole moment Q (Stone, IAEA, INDC(NDS)-0833, 2021). A site's number counts its element's sites in the structure's order.", "The remaining notes are on the crystal's structure and ground state.", "The gap of a halide in r²SCAN is typically 25 to 35% too narrow, by our tests."], "values": {"sites": {"Cs1": {"Vzz_1e21_V_per_m2": -5.11, "asymmetry": 0.35, "isotope": "133Cs", "quadrupole_coupling_size_MHz": 0.424, "highest_NQR_line_MHz": 0.09}, "Cs2": {"Vzz_1e21_V_per_m2": -6.95, "asymmetry": 0.34, "isotope": "133Cs", "quadrupole_coupling_size_MHz": 0.576, "highest_NQR_line_MHz": 0.122}, "Rb": {"Vzz_1e21_V_per_m2": 3.54, "asymmetry": 0.38, "isotope": "87Rb", "quadrupole_coupling_size_MHz": 11.4, "highest_NQR_line_MHz": 5.85}, "K": {"Vzz_1e21_V_per_m2": 1.11, "asymmetry": 0.26, "Vzz_axis": "at 67° to its shortest bond (to F)", "isotope": "39K", "quadrupole_coupling_size_MHz": 1.62, "highest_NQR_line_MHz": 0.819}, "F1": {"Vzz_1e21_V_per_m2": 0.61, "asymmetry": 0.06}, "F2": {"Vzz_1e21_V_per_m2": -0.61, "asymmetry": 0.24}}}, "structure": {"cell": {"a": 7.029, "b": 4.058, "c": 7.059, "beta": 109.35}, "sites": [["Cs", "1a", 0, 0, 0], ["Cs", "1e", 0.5, 0.5, 0], ["Rb", "1f", 0, 0.5, 0.5], ["K", "1g", 0.5, 0, 0.5], ["F", "2m", 0.2495, 0, 0.7275], ["F", "2n", 0.2645, 0.5, 0.2752]], "relaxed_in": "r²SCAN", "starting_structure": "a calculated one from the Alexandria database"}, "ground_state": {"method": "r²SCAN", "program": "dft", "energy_above_hull_meV_per_atom": 17, "magnetic_order": "none"}, "run_times": {"this_property": ["r²SCAN single point with electric field gradients (8 atoms, 224 k-points): 20 s on 4 vCPUs (Intel Xeon)."]}}